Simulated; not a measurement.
{"formula": "Fe3Ir", "space_group": "P4/mmm", "property": "magnetic moments under pressure", "method": {"name": "r²SCAN, from cells of slightly less and more volume with the shape and atoms relaxed, at 0 K", "program": "dft", "known_error": "In our tests of r²SCAN on three strongly magnetic metals, the net moment's fall with pressure was within 12% of the measured one in two of them, but three times too small in YFe₂, and in 29 crystals whose d ln m/d ln V was 1 or more, another meta-GGA found no magnetic order in half, and typically differed by a factor of two in the rest."}, "notes": ["The values leave out spin–orbit coupling.", "The remaining notes are on the crystal's structure and ground state.", "The magnetic orders were compared without spin–orbit coupling, which is strong on Ir, and can change which is lowest.", "r²SCAN can give a metal moments that are too large, or that the real one lacks, and can choose the wrong order."], "structure": {"cell": {"a": 4.17, "c": 2.93}, "sites": [["Fe", "1a", 0, 0, 0], ["Fe", "2e", 0, 0.5, 0.5], ["Ir", "1c", 0.5, 0.5, 0]], "relaxed_in": "r²SCAN", "starting_structure": "a calculated one from the Alexandria database"}, "values": {"log_moment_slope_with_log_volume": 0.42, "hydrostatic_bulk_modulus_GPa": 218}, "ground_state": {"method": "r²SCAN", "program": "dft", "energy_above_hull_meV_per_atom": 0, "magnetic_order": "ferromagnetic"}, "notes_on_the_results": {"notes": ["With 2% less and more volume (steps of 0.02 in ln V), and the shape and atoms relaxed, in the same magnetic order, the pressure changes by +4.58 and −4.14 GPa, which is a bulk modulus of 218 GPa. Each 1% of volume changes a by 0.34% and c by 0.31%.", "The integral of the spin density's size, which is 2.59 μB per atom, changes by −0.83% when squeezed and by +0.86% when stretched, so d ln m/d ln V is 0.42. The net moment changes by −0.054 and +0.057 μB per formula unit."]}, "run_times": {"this_property": ["r²SCAN relaxation in a fixed cell, 5 runs (4 atoms, 3,872 k-points, spin-polarised, 1 step): 10 to 13 s each on 16 vCPUs (AMD EPYC), summing to 60 s."]}}